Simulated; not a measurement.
{"formula": "CeHgSbO", "space_group": "P4/nmm", "property": "effective masses", "method": {"name": "r²SCAN without spin–orbit coupling or phonons, as the bare bands' conductivity masses, averaged over each edge's carriers at 300 K", "program": "The DFT code and BoltzTraP2 26.3.1", "known_error": "We have no test on magnets or on f bands, whose masses depend strongly on the functional."}, "notes": ["A carrier's mass is the harmonic mean over directions.", "The distance to the next band is the least at one k-point, among the states within 0.1 eV of the edge.", "The masses are averaged over magnetic domains.", "A density-of-states mass is that of one band with both spins which would hold as many carriers.", "Spin–orbit coupling on its heavy atoms can change the masses markedly.", "The moments are held in their order, which a real crystal may have lost at 300 K. Another order, even of nearly the same energy, can halve or double a heavy mass.", "Coordinates of k are in the reciprocal axes of the conventional cell.", "The remaining notes are on the crystal's structure and ground state.", "r²SCAN leaves the 4f electron of trivalent Ce at the Fermi level, which can make an insulator a metal. A partly filled 4f shell has several states in r²SCAN, and a calculation can end in one that is up to 0.1 eV per atom above the lowest.", "Beside the open 4f shell of trivalent Ce, Eu or Yb, the gap in r²SCAN usually opens at the 4f levels, and was 4 to 8 times too narrow in our tests on five oxides.", "r²SCAN can choose the wrong magnetic order, or give one to a crystal that really has none."], "caution": "Some of these results are doubtful; see the notes after them.", "structure": {"origin_choice": 2, "cell": {"a": 4.32, "c": 9.779}, "sites": [["Ce", "2c", 0.25, 0.25, 0.3893], ["Hg", "2a", 0.75, 0.25, 0], ["Sb", "2c", 0.25, 0.25, 0.7967], ["O", "2b", 0.75, 0.25, 0.5]], "relaxed_in": "r²SCAN", "starting_structure": "a guess, made by putting other elements into a known structure and scaling its cell"}, "values": {"electron_mass_mₑ": 0.52, "electron_masses_by_direction_mₑ": {"in the ab plane": 0.36, "along c": 6.4}, "electron_density_of_states_mass_mₑ": 0.83, "effective_density_of_conduction_states_at_300_K_per_cm3": 1.9e+19, "conduction_bottom_at": "near k = (0.04, 0, 0.12)", "distance_to_the_next_conduction_band_of_its_spin_eV": 0.0, "distance_to_the_conduction_bottom_of_the_other_spin_eV": 0.08, "hole_mass_mₑ": 1.4, "hole_masses_by_direction_mₑ": {"in the ab plane": 1.1, "along c": 3.6}, "hole_density_of_states_mass_mₑ": 1.7, "effective_density_of_valence_states_at_300_K_per_cm3": 5.7e+19, "valence_top_at": "Γ", "distance_to_the_next_valence_band_of_its_spin_eV": 0.0, "distance_to_the_valence_top_of_the_other_spin_eV": 0.03}, "ground_state": {"method": "r²SCAN", "program": "dft", "energy_above_hull_meV_per_atom": 133, "magnetic_order": "ferromagnetic", "kind_of_order_is_decided_in_this_method": false}, "notes_on_the_results": {"notes": ["HSE06 puts the conduction bottom at M, so the electrons' masses may differ from these.", "The gap of these bands, 0.11 eV, is well under HSE06's, 0.45, so their edges may be other states than the real ones, or have other shapes.", "The conduction band may be cerium's 4f, which r²SCAN misplaces.", "The remaining notes are on the crystal's structure and ground state.", "A distortion to a lower symmetry strains the crystal by up to 1.6% and shifts atoms by up to 0.06 Å, which is averaged out in the structure that is given."]}, "run_times": {"this_property": ["r²SCAN single point with band energies, 6 runs (8 atoms, 210 k-points, spin-polarised): from 2.1 min (bands at 249 k-points) to 5.5 min (bands at 320 k-points) on 16 vCPUs, summing to 21 min.", "BoltzTraP2, band interpolation and Boltzmann transport (8 atoms, 10 bands, 584 irreducible k-points): 13 s on 4 vCPUs (AMD EPYC).", "Together these used 5.5 vCPU-hours."]}}